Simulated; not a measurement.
{"formula": "Ca3Co2O6", "space_group": "C2/c", "property": "band gap and magnetic moments under pressure", "method": {"name": "r²SCAN+U (U = 2.3 eV on Co), from cells of slightly less and more volume with the shape and atoms relaxed, at 0 K", "program": "dft", "known_error": "In our tests of r²SCAN on nine mostly stiff crystals without moments, the gap's dE/d ln V was on average 1.0 eV from the measured one and its dE/dP 7 meV per GPa, though a soft crystal's error per GPa can be many times that, and those tests say nothing of a magnet's slopes."}, "notes": ["The remaining notes are on the crystal's structure and ground state.", "In our tests on oxides, the gap in r²SCAN with a U missed measured ones by 0.5 eV on average, and was about as often too wide as too narrow.", "r²SCAN+U can choose the wrong magnetic order, or give one to a crystal that really has none.", "With a U, an order of the d orbitals can distort a crystal far more than it really does."], "caution": "Some of these results are doubtful; see the notes after them.", "structure": {"cell": {"a": 8.659, "b": 9.025, "c": 6.297, "beta": 93.5}, "sites": [["Ca", "4e", 0, 0.1214, 0.25], ["Ca", "8f", 0.1809, 0.4363, 0.3822], ["Co", "4c", 0.25, 0.25, 0], ["Co", "4e", 0, 0.7567, 0.25], ["O", "8f", 0.0617, 0.3507, 0.0436], ["O", "8f", 0.1235, 0.085, 0.9117], ["O", "8f", 0.219, 0.3132, 0.7107]], "relaxed_in": "r²SCAN+U (U = 2.3 eV on Co)", "starting_structure": "a calculated one from the Materials Project"}, "values": {"gap_slope_with_pressure_meV_per_GPa": -4.1, "gap_slope_with_log_volume_eV": 0.59, "least_direct_gap_slope_with_log_volume_eV": 0.72, "log_moment_slope_with_log_volume": 0.14, "hydrostatic_bulk_modulus_GPa": 143}, "measured": ["Measured on Ca3Co2O6 (R-3c): bulk modulus 154 GPa (powder, 295 K, synchrotron XRD in a diamond anvil cell to 32 GPa)."], "ground_state": {"method": "r²SCAN+U", "program": "dft", "energy_above_hull_meV_per_atom": 30, "band_gap_eV": 1.5, "magnetic_order": "antiferromagnetic", "kind_of_order_is_decided_in_this_method": false}, "notes_on_the_results": {"notes": ["With 2% less and more volume (steps of 0.02 in ln V), and the shape and atoms relaxed, in the same magnetic order, the pressure changes by +2.99 and −2.73 GPa, which is a bulk modulus of 143 GPa. Each 1% of volume changes a by 0.31%, b by 0.34% and c by 0.36%, and the angles too.", "The r²SCAN+U gap changes by −13 meV when squeezed and by +11 meV when stretched, so dE/d ln V is 0.59 eV and dE/dP is −4.1 meV per GPa.", "The least direct gap changes by −15 meV when squeezed and by +13 meV when stretched, so its dE/d ln V is 0.72 eV and its dE/dP is −5.1 meV per GPa.", "The integral of the spin density's size, which is 0.38 μB per atom, changes by −0.23% when squeezed and by +0.31% when stretched, so d ln m/d ln V is 0.14.", "A slope of under 1 eV in the volume is within the method's error, so even its sign is unsure.", "The remaining notes are on the crystal's structure and ground state.", "The crystal's relaxation began in space group R-3c with 22 atoms in the primitive cell, and didn't keep that symmetry."]}, "run_times": {"this_property": ["r²SCAN+U relaxation in a fixed cell, 7 runs (44 atoms, 72 k-points, spin-polarised): from 1.8 min (2 steps) to 4.0 min (6 steps) on 16 vCPUs (AMD EPYC), summing to 21 min.", "r²SCAN+U single point with band energies, 3 runs (44 atoms, 72 k-points, bands at 30 k-points, spin-polarised): 61 to 64 s each on 16 vCPUs (AMD EPYC), summing to 3.1 min.", "Together these used 6.3 vCPU-hours."]}}